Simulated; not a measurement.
{"defect": "interstitial C", "place": "0.8 Å into the amorphous InGa₃Zn₂O₈ from interface 2, amorphous InGa₃Zn₂O₈ over amorphous Al₂O₃", "stack": "amorphous Al₂O₃ on amorphous InGa₃Zn₂O₈", "series": ["an interstitial at one place by the interface (at atom O214) in a stack of amorphous Al₂O₃ on amorphous InGa₃Zn₂O₈, by its element"], "model": "The clean cell has 270 atoms and is 11.0 × 11.0 Å in the plane. It repeats 14 Å of amorphous InGa₃Zn₂O₈ and 11 Å of amorphous Al₂O₃, with no vacuum. The periodic stack has 14 Å of amorphous InGa₃Zn₂O₈ and 11 Å of amorphous Al₂O₃, with two abrupt interfaces and no hydrogen. Both glasses were melted and quenched together, with walls to keep their cations from mixing, on the learned potential NEP89, and then annealed on the learned potential PET-MAD, while a restraint kept the layers from polarising along the normal. This one was chosen from 8 that r²SCAN relaxed, by their energies, gaps, built-in fields and odd coordinations. It was quenched as InGaZnO₄, and Ga then replaced half of the In, evenly in depth and on the sites with fewer neighbours. r²SCAN aged it by keeping whichever of 1022 local disturbances lowered it, and relaxed its atoms and its period at a fixed area. The glass rearranged on that replacement, with atoms moving by up to 2.2 Å, so a site may have other neighbours than in the InGaZnO₄ stack. It is one model of many possible local structures.", "method": "Plane-wave PAW DFT in our DFT code, with waves that fade out about a cutoff of 510 eV and end at 561, the one k-point (¼, ¼, ¼) and 0.01 eV of Gaussian smearing. The meta-GGA r²SCAN and the screened hybrid HSE06 each relaxed all the atoms, at a fixed lattice. The learned potential PET-MAD, which knows no charge, relaxed 74 starts near this site and proposed 32 forms. Rough neutral single points, and then the relaxed states' orbitals, suggested which charges could be stable with the Fermi level between about 0.0 and 4.5 eV on HSE06's scale below. No charge past ±4 was tried, nor past ±2 in a cell that differs from the clean one only by an O atom or an added H. r²SCAN relaxed the likeliest forms, and some that were built by rule, with the charge +2, +1, 0 or −1. In each charge that it held, it also relaxed any new form among the lowest two that another learned potential found from those forms and 32 or more distortions. That search had two rounds, whose starts and forms are counted together, repeats included. The second had more and other distortions, and handed up to twice as many forms to r²SCAN. HSE06 relaxed the lowest of them and further starts, with the charge +2, +1 or 0. Each charge's lowest state was then solved again, in every functional, with a free spin and a search for lower electronic states. A charge counts only if it stays at the defect. Its periodic images are removed by this study's own solution of Komsa and Pasquarello's model, with a Gaussian charge and a fitted dipole between layers of calculated permittivity, lined up at the far atoms. As a check, HSE06 relaxed each state again in a cell of twice the area, without that search. A layer's band edges are calculated apart, in the same functional on a k-mesh, and lined up by the potential at its inner atoms. They are the bulk material's, and lack a thin layer's confinement, though a monolayer's are those of the lone sheet. A crystal's have r²SCAN's shift from spin–orbit coupling, which nothing else has, and a glass's lie in the tails of its bands. No energy has vibrations or temperature.", "known_errors": "Against 10 measured levels of dangling bonds at Si and SiC under SiO₂, HSE06 was 0.58 eV off on average (28% of the gap). That failed our check, as it did no better between like cases than predicting no change. On Si its +1/0 levels were on average 0.31 eV too low (28%), and its 0/−1 levels 0.13 eV too high (12%). On SiC those of a C adatom over a second-layer C, which may not be the measured centre, were 2.01 eV too high (62%). Against 46 measured levels of main-group defects in bulk crystals, placed in the middle of such stacks' channels, HSE06 gave a value for 43, and was 0.13 eV off on average (7% of the gap). That missed our marks, but beat predicting no change between like cases. Against 24 measured levels of transition metals placed likewise, HSE06 was 0.18 eV off on average (13% of the gap). That passed our check. Against 9 measured levels in insulators, which are less surely assigned, HSE06 gave a value for 7, and was 0.54 eV off on average (8% of the insulator's calculated gap), mostly too low. That missed our marks, but beat predicting no change between like cases. Against 36 measured valence offsets at insulators, HSE06 was 0.73 eV off on average (36% of their size), mostly too low. That missed our marks, but beat predicting no change between like cases. HSE06's isotropic hyperfine couplings were a median of 22% from 9 measured ones. That missed our marks, but beat predicting no change between like cases. A 4×4 k-mesh moved r²SCAN's formation energies of seven defects by up to 0.03 eV (about 1%) in a stack on Si that is 12 Å wide, and a Si vacancy's by 0.18 eV (about 5%) in one of 11 Å. The search for forms had one round unless the method says two, and it can miss a lower one, above all in a glass. After one round, a harder search put some charge over 0.1 eV lower in r²SCAN in 18 of 70 random defects, by 0.55 eV on average (19% of those formation energies) and up to 1.3. After two, a third round did so in 8 of 50 others, by 0.47 eV on average (23% of those formation energies) and up to 1.0. A state with fewer than two unpaired electrons had our DFT code's light search for lower electronic states, and its standard one lowered none of 180 such states. In 139 defects, VASP's r²SCAN levels on the same structures differed by 0.02 eV on average (0.8% of the first layer's HSE06 gap).", "notes": ["In HSE06 these atoms have left their sites in the clean stack, by up to 2.0 Å: in charge +2, Zn45 and O128. The energies and levels of such a charge include that rearrangement.", "A level within about 1 eV of an edge of amorphous InGa₃Zn₂O₈ may be that of a carrier which the glass traps by itself, beside the defect.", "In HSE06 the valence band of amorphous Al₂O₃ reaches into the gap of amorphous InGa₃Zn₂O₈, to 0.38 eV, so a level or a Fermi level under that lies in that band.", "At a level outside the gap of amorphous InGa₃Zn₂O₈, one of the two charges would in time give its carrier to those bands. It stays at the defect here, since this thin cell's gap is wider or its own atoms hold it."], "conventions": "Edges, levels and orbitals count from each functional's own valence edge of amorphous InGa₃Zn₂O₈, where that layer comes nearest to the defect. A formation energy has the Fermi level there, and exchanges atoms with graphite. A solid element has its r²SCAN structure, a dense k-mesh, and no spin unless it's Cr, Mn, Fe, Co or Ni. Atoms keep their numbers in the clean stack. The near atoms' places count from the defect's centre, with z across the layers. Each is at its periodic image nearest that, so a bond may cross the cell's edge. An IAO charge is an atom's charge in our DFT code's intrinsic atomic orbitals. A distortion includes any shift of whole layers against each other, which so small a cell can exaggerate.", "band_edges_eV": {"HSE06": {"amorphous InGa₃Zn₂O₈": {"valence": 0.0, "conduction": 2.86}, "amorphous Al₂O₃": {"valence": 0.38, "conduction": 5.82}}, "HISS": {"amorphous InGa₃Zn₂O₈": {"valence": 0.0, "conduction": 3.81}, "amorphous Al₂O₃": {"valence": 0.34, "conduction": 6.85}}, "TASK": {"amorphous InGa₃Zn₂O₈": {"valence": 0.0, "conduction": 2.71}, "amorphous Al₂O₃": {"valence": 0.27, "conduction": 6.39}}, "r²SCAN": {"amorphous InGa₃Zn₂O₈": {"valence": 0.0, "conduction": 1.71}, "amorphous Al₂O₃": {"valence": 0.35, "conduction": 4.72}}}, "lowest held charges as the Fermi level rises through the gap of amorphous InGa₃Zn₂O₈": {"HSE06": ["+2"], "HISS": ["+2"], "TASK": ["+2", "0"], "r²SCAN": ["+2"]}, "charge_transition_levels": [{"charges": "+2/+1", "eV": {"HSE06": 4.11, "HISS": 4.72, "TASK": 3.0, "r²SCAN": 3.07}, "against amorphous InGa₃Zn₂O₈": {"over the conduction edge": ["HSE06", "HISS", "TASK", "r²SCAN"]}, "in_HSE06": {"both_charges_can_be_the_lowest": false, "mass_weighted_distortion_angstrom_root_u": 18.2, "note": "The two charges differ in their bonds, so the distortion and any relaxation energy include that rebonding, which may have a barrier.", "from the edges of amorphous InGa₃Zn₂O₈, eV": {"over_valence": 4.11, "under_conduction": -1.25}, "from the edges of amorphous Al₂O₃, eV": {"over_valence": 3.73, "under_conduction": 1.71}, "at the fixed atoms of charge +1": {"vertical_level_eV": 1.29, "relaxation_energy_eV": 2.82}, "eV in a cell of twice the area": 4.06}}, {"charges": "+2/0", "eV": {"HSE06": 3.52, "HISS": 4.14, "TASK": 2.63, "r²SCAN": 2.56}, "against amorphous InGa₃Zn₂O₈": {"over the conduction edge": ["HSE06", "HISS", "r²SCAN"], "in the gap": ["TASK"]}, "in_HSE06": {"both_charges_can_be_the_lowest": true, "mass_weighted_distortion_angstrom_root_u": 23.2, "note": "The two charges differ in their bonds, so the distortion and any relaxation energy include that rebonding, which may have a barrier.", "from the edges of amorphous InGa₃Zn₂O₈, eV": {"over_valence": 3.52, "under_conduction": -0.66}, "from the edges of amorphous Al₂O₃, eV": {"over_valence": 3.14, "under_conduction": 2.29}, "eV in a cell of twice the area": 3.47}}, {"charges": "+1/0", "eV": {"HSE06": 2.94, "HISS": 3.56, "TASK": 2.26, "r²SCAN": 2.06}, "against amorphous InGa₃Zn₂O₈": {"over the conduction edge": ["HSE06", "r²SCAN"], "in the gap": ["HISS", "TASK"]}, "in_HSE06": {"both_charges_can_be_the_lowest": false, "mass_weighted_distortion_angstrom_root_u": 11.2, "note": "The two charges differ in their bonds, so the distortion and any relaxation energy include that rebonding, which may have a barrier.", "from the edges of amorphous InGa₃Zn₂O₈, eV": {"over_valence": 2.94, "under_conduction": -0.08}, "from the edges of amorphous Al₂O₃, eV": {"over_valence": 2.56, "under_conduction": 2.88}, "at the fixed atoms of charge 0": {"vertical_level_eV": 1.39, "relaxation_energy_eV": 1.55}, "eV in a cell of twice the area": 2.87}}], "U = E(q+1) + E(q−1) − 2E(q), in eV, by q": {"+1": {"HSE06": -1.17, "HISS": -1.16, "TASK": -0.75, "r²SCAN": -1.01}}, "charge_states": [{"charge": "+2", "formation_energy_eV": {"HSE06": -3.75, "HISS": -4.94, "r²SCAN": -1.86}, "in_HSE06": {"net_spin_moment_mu_B": 0, "atoms": [{"atom": "C271", "bonds_angstrom": {"O93": 1.24, "O128": 1.27, "Ga9": 1.948}, "bond_angles_degrees": [114.0, 120.6, 124.8], "iao_charge": 0.34}, {"atom": "Ga9", "bonds_angstrom": {"O97": 1.818, "O92": 1.847, "O89": 1.899, "C271": 1.948}, "bond_angles_degrees": [98.6, 99.6, 100.2, 106.1, 114.9, 133.7], "iao_charge": 0.94, "iao_charge_in_the_clean_stack": 1.07}, {"atom": "O93", "bonds_angstrom": {"C271": 1.24, "Ga5": 2.099}, "bond_angles_degrees": [119.7], "iao_charge": -0.45, "iao_charge_in_the_clean_stack": -0.98}, {"atom": "O128", "bonds_angstrom": {"C271": 1.27, "Zn51": 2.038, "In26": 2.293}, "bond_angles_degrees": [95.6, 120.8, 123.5], "iao_charge": -0.59, "iao_charge_in_the_clean_stack": -1.1}, {"atom": "In26", "bonds_angstrom": {"O80": 2.078, "O69": 2.14, "O198": 2.178, "O76": 2.197, "O128": 2.293, "O87": 2.411, "O214": 2.465}, "iao_charge": 1.25, "iao_charge_in_the_clean_stack": 1.22}, {"atom": "Zn45", "bonds_angstrom": {"O247": 1.877, "O131": 1.935, "O121": 1.956, "O243": 2.078}, "bond_angles_degrees": [92.4, 95.9, 96.2, 117.7, 119.1, 121.0], "iao_charge": 1.52, "iao_charge_in_the_clean_stack": 1.48}, {"atom": "Zn46", "bonds_angstrom": {"O65": 1.929, "O114": 1.968, "O92": 2.107, "O136": 2.27}, "bond_angles_degrees": [73.3, 85.5, 116.9, 117.5, 120.0, 124.7], "iao_charge": 1.55, "iao_charge_in_the_clean_stack": 1.54}, {"atom": "O77", "bonds_angstrom": {"Ga15": 1.845, "Ga28": 1.942, "In22": 2.213}, "bond_angles_degrees": [108.9, 117.0, 120.2], "iao_charge": -0.84, "iao_charge_in_the_clean_stack": -0.87}], "new_bonds_angstrom": {"Ga5–O93": 2.1, "Ga9–C271": 1.95, "In26–O87": 2.41, "In26–O128": 2.29, "In33–O75": 2.3, "Zn45–O121": 1.96, "Zn45–O243": 2.08, "Zn46–O136": 2.27, "Zn48–O265": 2.12, "Zn58–O257": 2.04, "O82–Al176": 2.1, "O93–C271": 1.24, "O128–C271": 1.27, "Al170–O222": 2.01}, "broken_bonds_angstrom": {"Ga9–O93": 2.7, "Ga9–O128": 2.87, "In26–O93": 3.58, "Zn45–O128": 3.31, "Zn46–O77": 2.48, "Zn48–O93": 3.07, "Zn58–O243": 3.32, "O82–Al149": 2.62, "Al165–O222": 2.85}, "largest_move_of_a_host_atom_angstrom": {"within 5 Å": 1.94, "beyond": 0.58}, "localised_orbitals": [{"eV": 4.84, "spin": "both", "filling": 0.0, "share_on_the_near_atoms": 0.54, "largest_shares": {"C271": 0.24, "O93": 0.09, "O128": 0.07, "Ga9": 0.04}}], "included_correction_for_periodic_images_eV": 0.21, "near_atoms_angstrom": {"C271": [-0.39, -0.75, 0.43], "O93": [-1.23, 0.12, 0.69], "O128": [0.73, -0.78, 1.04], "Ga9": [-0.83, -1.84, -1.12], "In26": [2.27, 0.89, 0.76], "O214": [1.32, 2.33, -1.01], "O194": [-1.28, 1.56, -2.15], "O76": [0.9, 2.38, 1.62], "O97": [0.3, -1.64, -2.54], "O89": [-2.45, -0.98, -1.62], "O69": [2.95, -0.08, -1.02], "Al170": [1.99, -1.02, -2.21], "Zn51": [2.06, -2.31, 0.88], "Ga5": [-3.23, -0.17, 0.15], "Al177": [0.43, 2.03, -2.52], "Zn48": [-0.41, 1.69, 3.2], "O198": [3.19, -0.9, 1.59], "Ga28": [0.54, 3.68, 0.19], "Zn45": [-1.85, -0.89, 3.13], "O121": [-3.24, 0.06, 2.14], "O92": [-1.33, -3.6, -1.35], "O247": [-0.5, 0.05, 4.04], "O114": [-1.19, 3.87, -0.59], "O131": [-1.55, -2.76, 2.77], "O80": [3.62, 2.43, 0.42], "O87": [2.95, 1.36, 3.02], "O77": [-0.08, 5.08, 1.38], "Ga15": [1.21, -4.96, 2.29], "Zn46": [-1.86, -5.31, -0.23], "In22": [-1.78, 4.71, 2.74], "O243": [-2.96, -1.16, 4.86], "O65": [-2.81, -5.02, 1.42], "O136": [-3.76, -4.58, -1.25]}}, "change of HSE06's formation energy in a cell of twice the area, eV": 0.12, "higher_forms_without_the_electronic_search": {"HSE06": [{"eV_higher": 0.14, "net_spin_moment_mu_B": 0, "new_bonds_angstrom": {"In26–C271": 2.26, "In33–O75": 2.32, "Zn45–O121": 1.96, "Zn45–O243": 2.09, "Zn48–O265": 2.09, "Zn58–O257": 2.04, "O82–Al176": 2.1, "O93–C271": 1.22, "O128–C271": 1.36, "Al170–O222": 2.04}, "broken_bonds_angstrom": {"Ga9–O93": 2.78, "In26–O93": 3.13, "Zn45–O128": 3.32, "Zn48–O93": 3.12, "Zn58–O243": 3.23, "O82–Al149": 2.61, "Al165–O222": 2.82}}], "r²SCAN": [{"eV_higher": 0.18, "net_spin_moment_mu_B": 0, "new_bonds_angstrom": {"In26–C271": 2.26, "In33–O75": 2.33, "Zn45–O121": 1.95, "Zn45–O243": 2.09, "Zn48–O265": 2.12, "Zn58–O257": 2.04, "O82–Al176": 2.11, "O93–C271": 1.22, "O128–C271": 1.37, "Al170–O222": 2.05}, "broken_bonds_angstrom": {"Ga9–O93": 2.78, "In26–O93": 3.14, "Zn45–O128": 3.28, "Zn48–O93": 3.07, "Zn58–O243": 3.24, "O82–Al149": 2.59, "Al165–O222": 2.82}}, {"eV_higher": 0.27, "net_spin_moment_mu_B": 0, "new_bonds_angstrom": {"Ga5–O93": 2.25, "Ga9–O252": 1.82, "Ga15–O203": 2.18, "In26–C271": 2.26, "In33–O75": 2.33, "Zn45–O121": 1.95, "Zn45–O243": 2.12, "Zn46–O136": 2.19, "Zn48–O265": 2.11, "Zn49–O88": 2.09, "Zn51–O100": 2.18, "Zn58–O257": 2.02, "O82–Al176": 2.11, "O93–C271": 1.23, "O128–C271": 1.34, "Al170–O222": 1.78}, "broken_bonds_angstrom": {"Ga9–O89": 2.65, "Ga9–O93": 3.28, "In26–O93": 3.11, "In27–O252": 3.45, "Zn45–O128": 2.82, "Zn46–O77": 2.57, "Zn48–O93": 3.13, "Zn49–O80": 2.47, "Zn51–O128": 2.4, "Zn58–O243": 3.22, "O82–Al149": 2.6, "Al165–O222": 2.99, "Al170–O252": 3.11}}, {"eV_higher": 0.44, "net_spin_moment_mu_B": 0, "new_bonds_angstrom": {"Ga9–O252": 1.82, "Ga15–O203": 2.16, "In26–C271": 2.22, "In33–O75": 2.4, "Ga34–O135": 2.18, "Zn45–O121": 2.02, "Zn46–O136": 2.21, "Zn48–O265": 2.08, "Zn49–O88": 2.07, "Zn51–O100": 2.16, "O93–C271": 1.21, "O128–C271": 1.39, "Al162–O239": 2.16, "Al170–O222": 1.78}, "broken_bonds_angstrom": {"Ga9–O89": 2.63, "Ga9–O93": 3.32, "In26–O93": 3.03, "In27–O252": 3.53, "Zn46–O77": 2.56, "Zn48–O93": 3.12, "Zn49–O80": 2.42, "Zn51–O128": 2.58, "Al165–O222": 2.97, "Al170–O252": 3.23}}, {"eV_higher": 0.68, "net_spin_moment_mu_B": 0, "new_bonds_angstrom": {"In26–O87": 2.4, "In26–C271": 2.14, "In33–O75": 2.36, "Ga34–O135": 2.19, "Zn45–O121": 2.18, "Zn46–O136": 2.2, "Zn48–O265": 1.96, "O76–C271": 1.39, "O93–C271": 1.2, "Al170–O222": 2.16}, "broken_bonds_angstrom": {"Ga9–O93": 3.23, "In26–O76": 2.78, "In26–O93": 3.12, "In26–O214": 2.79, "Zn48–O76": 2.91, "Zn48–O93": 3.39, "Zn54–O265": 2.4, "Al165–O222": 2.74}}, {"eV_higher": 1.28, "net_spin_moment_mu_B": 0, "new_bonds_angstrom": {"In26–O87": 2.31, "In26–C271": 2.16, "Zn45–O121": 2.23, "Zn46–O136": 2.2, "Zn48–O265": 2.13, "Zn49–O88": 2.16, "O82–Al176": 2.14, "O93–C271": 1.21, "Al170–O222": 2.26, "O214–C271": 1.41}, "broken_bonds_angstrom": {"Ga9–O93": 2.91, "In26–O76": 2.67, "In26–O93": 3.2, "In26–O214": 2.76, "Zn48–O93": 3.2, "Zn49–O80": 2.57, "O82–Al149": 2.59, "Al148–O214": 2.73, "Al165–O222": 2.81}}, {"eV_higher": 1.35, "net_spin_moment_mu_B": 0, "new_bonds_angstrom": {"In26–O87": 2.43, "In33–O75": 2.39, "Zn46–O136": 2.26, "Zn48–O265": 1.95, "O93–C271": 1.14, "Al170–O222": 2.05, "Al181–C271": 2.29}, "broken_bonds_angstrom": {"Ga9–O93": 2.89, "In26–O93": 2.86, "Zn46–O77": 2.48, "Zn48–O76": 2.78, "Zn48–O93": 3.13, "Zn54–O265": 2.39, "Al165–O222": 2.76}}]}}, {"charge": "+1", "formation_energy_eV": {"HSE06": 0.35, "HISS": -0.22, "r²SCAN": 1.21}, "in_HSE06": {"net_spin_moment_mu_B": 1, "atoms": [{"atom": "C271", "bonds_angstrom": {"O93": 1.182, "Ga9": 2.236, "In26": 2.333}, "bond_angles_degrees": [108.9, 115.8, 132.1], "iao_charge": 0.02}, {"atom": "O93", "bonds_angstrom": {"C271": 1.182}, "iao_charge": -0.28, "iao_charge_in_the_clean_stack": -0.98}, {"atom": "Ga9", "bonds_angstrom": {"O128": 1.833, "O97": 1.873, "O89": 1.93, "O92": 1.955, "C271": 2.236}, "iao_charge": 1.02, "iao_charge_in_the_clean_stack": 1.07}, {"atom": "In26", "bonds_angstrom": {"O80": 2.095, "O198": 2.131, "O69": 2.14, "O76": 2.252, "C271": 2.333, "O214": 2.409}, "iao_charge": 1.13, "iao_charge_in_the_clean_stack": 1.22}, {"atom": "Zn46", "bonds_angstrom": {"O65": 1.927, "O114": 1.972, "O92": 2.093, "O136": 2.229}, "bond_angles_degrees": [73.6, 86.0, 112.7, 117.4, 119.2, 129.0], "iao_charge": 1.55, "iao_charge_in_the_clean_stack": 1.54}, {"atom": "O77", "bonds_angstrom": {"Ga15": 1.84, "Ga28": 1.938, "In22": 2.199}, "bond_angles_degrees": [111.2, 116.2, 117.9], "iao_charge": -0.83, "iao_charge_in_the_clean_stack": -0.87}, {"atom": "Zn48", "bonds_angstrom": {"O247": 1.859, "O67": 1.872, "O265": 2.125, "O76": 2.172}, "bond_angles_degrees": [87.7, 88.4, 101.3, 118.0, 126.5, 128.9], "iao_charge": 1.52, "iao_charge_in_the_clean_stack": 1.52}, {"atom": "O82", "bonds_angstrom": {"Al172": 1.881, "Al153": 1.916, "Al171": 2.128, "Al176": 2.138}, "bond_angles_degrees": [87.1, 90.0, 93.4, 96.6, 96.7, 173.3], "iao_charge": -0.87, "iao_charge_in_the_clean_stack": -0.87}], "new_bonds_angstrom": {"Ga9–C271": 2.24, "In26–C271": 2.33, "Zn46–O136": 2.23, "Zn48–O265": 2.13, "O82–Al176": 2.14, "O93–C271": 1.18, "Al170–O222": 2.09}, "broken_bonds_angstrom": {"Ga9–O93": 2.85, "In26–O93": 3.04, "Zn46–O77": 2.54, "Zn48–O93": 2.83, "O82–Al149": 2.58, "Al165–O222": 2.75}, "largest_move_of_a_host_atom_angstrom": {"within 5 Å": 1.42, "beyond": 0.41}, "hirshfeld_spins": {"C271": 0.31, "O93": 0.27, "In26": 0.12, "Ga9": 0.09}, "hyperfine_couplings_MHz": [{"atom": "In26", "isotope": "In-115", "isotropic": 1543.0, "principal_values": [1491.6, 1496.1, 1641.1]}, {"atom": "Ga9", "isotope": "Ga-69", "isotropic": 308.2, "principal_values": [279.7, 283.0, 362.0]}, {"atom": "O93", "isotope": "O-17", "isotropic": -23.4, "principal_values": [-123.2, 26.2, 26.9]}, {"atom": "C271", "isotope": "C-13", "isotropic": -18.4, "principal_values": [-58.7, -56.3, 59.8]}], "localised_orbitals": [{"eV": 1.99, "spin": "up", "filling": 1.0, "share_on_the_near_atoms": 0.95, "largest_shares": {"C271": 0.37, "O93": 0.23, "In26": 0.09, "Ga9": 0.06}}, {"eV": 4.14, "spin": "down", "filling": 0.0, "share_on_the_near_atoms": 0.78, "largest_shares": {"C271": 0.24, "O93": 0.17, "In26": 0.12, "Ga9": 0.07}}, {"eV": 5.55, "spin": "up", "filling": 0.0, "share_on_the_near_atoms": 0.51, "largest_shares": {"C271": 0.29, "O93": 0.11}}, {"eV": 5.73, "spin": "down", "filling": 0.0, "share_on_the_near_atoms": 0.61, "largest_shares": {"C271": 0.34, "O93": 0.13}}], "included_correction_for_periodic_images_eV": 0.02, "near_atoms_angstrom": {"C271": [0.03, 0.19, -0.02], "O93": [-0.87, 0.75, 0.51], "Ga9": [-0.73, -1.72, -0.89], "O128": [-0.17, -2.05, 0.82], "In26": [2.17, 0.9, 0.57], "Zn45": [-0.91, -1.26, 2.41], "O89": [-2.38, -0.89, -1.45], "O214": [1.31, 2.43, -1.08], "O97": [0.28, -1.71, -2.47], "O194": [-1.3, 1.65, -2.19], "Zn51": [1.76, -2.36, 0.83], "O76": [0.93, 2.46, 1.62], "Al170": [1.98, -1.07, -2.2], "O69": [3.02, -0.1, -1.12], "O198": [2.75, -0.88, 1.59], "Al177": [0.41, 2.08, -2.57], "Ga5": [-3.49, -0.22, 0.11], "Zn48": [-0.4, 1.68, 3.14], "Ga28": [0.56, 3.74, 0.18], "O247": [-0.45, -0.07, 3.77], "O92": [-1.41, -3.5, -1.36], "O67": [-1.77, 2.7, 2.39], "O114": [-1.19, 3.92, -0.57], "O80": [3.58, 2.44, 0.39], "O77": [-0.04, 5.14, 1.38], "O265": [0.86, 2.6, 4.59], "Zn46": [-1.85, -5.24, -0.29], "Ga15": [1.28, -4.95, 2.28], "In22": [-1.75, 4.72, 2.69], "O65": [-2.81, -5.04, 1.37], "O136": [-3.75, -4.6, -1.27], "Al176": [3.22, -1.05, -7.94], "Al171": [0.84, -1.83, -9.78], "O82": [2.83, -1.12, -10.04], "Al172": [3.42, -2.89, -10.32], "Al153": [4.54, -0.28, -10.29]}}, "change of HSE06's formation energy in a cell of twice the area, eV": 0.08}, {"charge": "0", "formation_energy_eV": {"HSE06": 3.29, "HISS": 3.34, "r²SCAN": 3.27}, "in_HSE06": {"net_spin_moment_mu_B": 0, "atoms": [{"atom": "C271", "bonds_angstrom": {"O93": 1.252, "Ga9": 2.007, "In26": 2.261}, "bond_angles_degrees": [106.2, 118.9, 133.4], "iao_charge": -0.12}, {"atom": "Ga9", "bonds_angstrom": {"O128": 1.91, "O97": 1.961, "O92": 1.968, "C271": 2.007, "O89": 2.023}, "iao_charge": 0.96, "iao_charge_in_the_clean_stack": 1.07}, {"atom": "O93", "bonds_angstrom": {"C271": 1.252, "Zn48": 2.042}, "bond_angles_degrees": [115.2], "iao_charge": -0.49, "iao_charge_in_the_clean_stack": -0.98}, {"atom": "In26", "bonds_angstrom": {"O80": 2.127, "O69": 2.162, "O198": 2.189, "C271": 2.261, "O76": 2.351, "O214": 2.388}, "iao_charge": 1.05, "iao_charge_in_the_clean_stack": 1.22}, {"atom": "O82", "bonds_angstrom": {"Al172": 1.879, "Al153": 1.909, "Al176": 2.137, "Al171": 2.158}, "bond_angles_degrees": [87.1, 89.8, 92.8, 96.5, 96.8, 173.4], "iao_charge": -0.87, "iao_charge_in_the_clean_stack": -0.87}, {"atom": "Al149", "bonds_angstrom": {"O105": 1.738, "O204": 1.757, "O134": 1.759, "O130": 1.789}, "bond_angles_degrees": [92.5, 93.3, 114.7, 115.9, 116.0, 119.1], "iao_charge": 1.3, "iao_charge_in_the_clean_stack": 1.29}, {"atom": "Al165", "bonds_angstrom": {"O212": 1.757, "O244": 1.792, "O97": 1.837, "O251": 1.849}, "bond_angles_degrees": [84.4, 100.0, 109.2, 111.2, 119.7, 127.5], "iao_charge": 1.37, "iao_charge_in_the_clean_stack": 1.35}, {"atom": "O222", "bonds_angstrom": {"Al177": 1.736, "Al162": 1.783}, "bond_angles_degrees": [126.7], "iao_charge": -0.91, "iao_charge_in_the_clean_stack": -0.91}], "new_bonds_angstrom": {"Ga9–C271": 2.01, "In26–C271": 2.26, "Zn46–O136": 2.29, "O82–Al176": 2.14, "O93–C271": 1.25, "O97–Al187": 2.15}, "broken_bonds_angstrom": {"Ga9–O93": 2.65, "In26–O93": 3.07, "O82–Al149": 2.56, "Al165–O222": 2.56}, "largest_move_of_a_host_atom_angstrom": {"within 5 Å": 1.02, "beyond": 0.3}, "localised_orbitals": [{"eV": 1.95, "spin": "both", "filling": 1.0, "share_on_the_near_atoms": 0.92, "largest_shares": {"C271": 0.33, "O93": 0.2, "In26": 0.09, "Ga9": 0.09}}, {"eV": 5.18, "spin": "both", "filling": 0.0, "share_on_the_near_atoms": 0.62, "largest_shares": {"C271": 0.33, "O93": 0.13, "O128": 0.06}}], "included_correction_for_periodic_images_eV": -0.01, "near_atoms_angstrom": {"C271": [0.0, 0.0, 0.0], "O93": [-0.99, 0.51, 0.57], "Ga9": [-0.66, -1.69, -0.86], "In26": [2.06, 0.81, 0.46], "O128": [0.0, -2.35, 0.81], "Zn48": [-0.63, 1.32, 2.41], "O214": [1.29, 2.41, -1.14], "O89": [-2.41, -0.89, -1.49], "Zn45": [-0.41, -1.65, 2.5], "O76": [0.82, 2.47, 1.57], "O194": [-1.33, 1.67, -2.19], "O97": [0.34, -1.93, -2.53], "Zn51": [1.94, -2.43, 0.79], "O69": [3.01, -0.21, -1.19], "Al170": [2.04, -1.29, -2.21], "Al177": [0.37, 2.07, -2.61], "Ga5": [-3.37, -0.12, 0.17], "O198": [2.88, -0.92, 1.53], "O222": [1.06, 0.58, -3.19], "O92": [-1.39, -3.45, -1.36], "O80": [3.51, 2.36, 0.35], "Al165": [-0.17, -1.41, -4.22], "O244": [-1.75, -0.58, -4.2], "Al162": [2.16, 0.39, -4.58], "O251": [-0.72, -3.16, -4.4], "O212": [0.85, -0.68, -5.46], "Al176": [3.24, -1.05, -7.95], "Al171": [0.84, -1.84, -9.77], "O82": [2.85, -1.12, -10.05], "Al172": [3.44, -2.88, -10.32], "Al153": [4.55, -0.28, -10.29], "O130": [1.93, -1.84, 11.17], "O134": [0.52, -1.37, -11.57], "Al149": [2.03, -1.35, -12.47], "O105": [2.6, 0.24, 12.47], "O204": [3.27, -2.54, -12.09]}}, "change of HSE06's formation energy in a cell of twice the area, eV": 0.01, "higher_forms_without_the_electronic_search": {"r²SCAN": [{"eV_higher": 0.09, "net_spin_moment_mu_B": 0, "new_bonds_angstrom": {"Ga5–O93": 2.2, "Ga9–C271": 1.95, "In26–C271": 2.31, "O82–Al176": 2.14, "O93–C271": 1.41, "O128–C271": 1.45}, "broken_bonds_angstrom": {"Ga9–O93": 2.63, "Ga9–O128": 2.63, "In26–O93": 3.12, "O82–Al149": 2.55, "Al165–O222": 2.69}}, {"eV_higher": 0.65, "net_spin_moment_mu_B": 0, "new_bonds_angstrom": {"In26–C271": 2.22, "In33–O75": 2.49, "Zn48–C271": 2.0, "O93–C271": 1.26}, "broken_bonds_angstrom": {"In26–O93": 3.09, "Zn48–O93": 2.82}}]}}], "charges_tried_and_not_held": {"r²SCAN": {"−1": "an electron lay in the stack's own empty states, wholly or in part"}}, "agreement_of_the_functionals": {"formation_energies_of_one_sign": "2 of 3"}, "run_times": ["r²SCAN relaxation in our DFT code, 22 runs (270 to 271 atoms): 85 to 1,180 s each on 16 vCPUs (AMD EPYC, AMD EPYC 9755, Intel Xeon).", "search of the defect's forms with the learned potential PET-MAD, 2 runs (271 atoms): 734 to 861 s each on 16 vCPUs (AMD EPYC).", "r²SCAN single point with a search for lower states in our DFT code, 5 runs (270 to 271 atoms): 137 to 508 s each on 16 vCPUs (AMD EPYC, Intel Xeon).", "r²SCAN rough single points on the proposed forms in our DFT code, 8 runs (271 atoms): 123 to 423 s each on 16 vCPUs (AMD EPYC, Intel Xeon).", "relaxations with a learned potential, and not DFT, 6 runs (271 atoms): 8 to 21 s each on one shared H100.", "HSE06 relaxation in our DFT code, 2 runs (270 to 540 atoms): 25 to 29 s each on one H200.", "HSE06 single point with a search for lower states in our DFT code (270 atoms): 588 s on 32 vCPUs (AMD EPYC).", "HSE06 relaxation in our DFT code, 3 runs (271 atoms): 573 to 2,046 s each on 16 vCPUs (AMD EPYC, Intel Xeon).", "HSE06 relaxation in our DFT code (271 atoms): 1,047 s on 32 vCPUs (Intel Xeon).", "HSE06 single point with a search for lower states in our DFT code, 5 runs (271 atoms): 37 to 43 s each on one H100.", "HISS single point with a search for lower states in our DFT code, 3 runs (271 atoms): 52 to 59 s each on one H100.", "HISS single point with a search for lower states in our DFT code (270 atoms): 559 s on 32 vCPUs (AMD EPYC).", "TASK single point with a search for lower states in our DFT code, 3 runs (271 atoms): 13 to 14 s each on one H100.", "TASK single point with a search for lower states in our DFT code (270 atoms): 145 s on 16 vCPUs (AMD EPYC).", "r²SCAN relaxation in our DFT code (270 atoms): 17 s on one H100.", "HSE06 relaxation in our DFT code, 3 runs (541 atoms): 56 to 92 s each on one H100."]}